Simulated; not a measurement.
{"title": "Selective deposition: H₂ [hydrogen] on what Mo(NtBu)₂(NMe₂)₂ [bis(tert-butylimido)bis(dimethylamido)molybdenum] leaves on Cu₂O(100) with 5.6 bridging OH per nm² (a model of copper's native oxide)", "notation": "A star marks what is bound to the surface. NtBu is tert-butylimido and NMe₂ is dimethylamido. Where an atom is called the face's, it may be the fragment's.", "series": [{"series": "Selective deposition: H₂ [hydrogen] on what Mo(NtBu)₂(NMe₂)₂ [bis(tert-butylimido)bis(dimethylamido)molybdenum] leaves on each surface", "what_changes": "the surface"}, {"series": "Selective deposition: H₂ [hydrogen] on what each precursor leaves on Cu₂O(100) with 5.6 bridging OH per nm² (a model of copper's native oxide)", "what_changes": "the precursor"}, {"series": "Selective deposition: each co-reactant on what Mo(NtBu)₂(NMe₂)₂ [bis(tert-butylimido)bis(dimethylamido)molybdenum] leaves on Cu₂O(100) with 5.6 bridging OH per nm² (a model of copper's native oxide)", "what_changes": "the co-reactant"}], "method": {"slab": "The slab was cut from the bulk crystal, with 4 planes of Cu, and an H on each outer O of both sides, so that every Cu is Cu(I) with two bonds. The whole slab was relaxed, and its lower half then held. Three anneals of 1.5 ps from 550 K in r²SCAN+rVV10 found no lower form. It carries the product of the fastest first reaction that was found, O–H* + Mo(NtBu)₂(NMe₂)₂ → O–Mo(NtBu)₂(NMe₂)* + HNMe₂. For this record DFT relaxed all but the 56 held atoms of the slab's 157 (Cu₆₄MoC₁₀H₃₉N₃O₄₀), in a periodic cell of 11.96 by 11.96 Å at 90° (1.43 nm²) that is 30 Å high.", "dft": "Plane-wave PAW DFT, with a cutoff of 540 eV (around which the plane waves fade out), the Γ point alone, Gaussian smearing of 0.01 eV and a dipole correction. Each gas is one molecule in a box, at the same cutoff. Structures were converged on r²SCAN+rVV10's own forces, to 0.03 eV/Å unless a doubt says otherwise, by our optimiser, in which a learned potential only chooses the next point. Each energy is then a single point with a search for lower electronic states, magnetic ones included. The values in HSE06-D3(BJ), optB88-vdW and rev-vdW-DF2 are such single points on r²SCAN+rVV10's structures, and not those methods' own minima or saddles. ωB97M-V was run only where r²SCAN+rVV10 gives the slab a gap of over 1.2 eV in all the states concerned.", "search_for_poses": "The bound state is the lowest unreacted one that the searches for reactions met, so only places near the reacting sites were tried.", "search_for_reactions": "The sorts of reaction were chosen by rule, from the molecule's groups and the face's sites. Each was searched with the potential PET-MAD (PET-MAD-S 1.6, learned from r²SCAN without spin), with D3(BJ) added, from many docked starts at a few sites of each kind, by climbing from half-made bonds and by driving them. A second search with a learned potential proposed further paths. DFT followed the likeliest paths of the likeliest sorts, going by their tops and by how firmly their products are held. A product is its own path's, where one was joined, and a lower one may lie at another site. A saddle has a negative curvature in DFT, and was followed down on both sides. No barrier was searched for between the gas, the bound state and a path's own start. A lower path, or another reaction altogether, may exist.", "warnings": "The optimiser's points go through the program's interface for dynamics, which can warn of a trajectory's energy whenever the search jumps to an unrelated structure. A real change of electronic state at a given structure shows against its single point, and is then listed as a doubt.", "states": "All of these are r²SCAN+rVV10's, unless a key names another method. An atom's number is its place in the cell, and a bonded neighbour is any atom within about 1.3 times the sum of the covalent radii, which at a saddle can be a mere contact. Energies count from the surface before the step, with any arriving gas far away. An imaginary wavenumber is from DFT's curvature along a direction that the optimiser's model gave, so its size is a lower limit. A slab's gap and edges are those of the whole thin slab at its k-points, surface states and underside included, so they aren't the material's own. Where a molecule has no bound empty level, its LUMO is a state of its box. The dipole is the whole cell's, and is positive where its positive end is on top. Lists of vibrations hold the other atoms still, and so can give a smaller imaginary one. Positions are those of the molecule and the atoms that hold it, with the vacuum along +z."}, "known_errors": ["This method's transition states missed our check against measurements: r²SCAN+rVV10 put 18 of 19, mostly of small molecules on silicon and metals, lower against the gas than experiments do, and was off by 0.38 eV on average (76% of their mean size, or 3.7 decades in a rate at 250 °C), and rev-vdW-DF2 by 0.30 eV (59%). A second check judged r²SCAN+rVV10's mean errors by pass marks that we fixed beforehand. Its measurements are mostly of small molecules, and its desorptions mostly of weakly bound ones, near 200 K. The 55 free-energy barriers to desorption from metals were 22% off, mostly too high, which passes, but is no better than guessing one value for all (rev-vdW-DF2 was 30% off, mostly too low, and misses). Without Au and Ag r²SCAN+rVV10's error is 32%, which would miss. The 31 on bare oxides and graphite were 18% off, which passes (rev-vdW-DF2 was 29% off, and misses). The 20 prefactors of desorption were 1.5 decades off, mostly too high, which only just passes, but is no better than guessing one value for all. The 16 free-energy barriers to a first reaction on metals were 26% off, mostly too low, which misses (rev-vdW-DF2 was 26% off, mostly too low, and misses). The 14 free-energy barriers to a layer's decomposition on metals were 51% off, mostly too high, which misses, and is no better than guessing one value for all (rev-vdW-DF2 was 50% off, and misses). The worst was four times too high, in a perfect layer that left its fragments no free site, and 3 more layers gave no value. The 10 chances that a precursor reacts at a collision were 4.2 decades off, too high in 8, which misses, and is no better than guessing one value for all (rev-vdW-DF2 was 4.0 decades off, too high in 8, and misses). About half of those references are our estimates from the dose that saturates a face, whereas the calculation is for its best site. The 12 chances that H₂ or CH₄ reacts at a collision with a metal were 1.6 decades off, too high in 12, which passes (rev-vdW-DF2 was 1.0 decades off, too high in 10, and passes). The 43 full layers' densities were 27% off, which misses. On metals the outcome was right for 42 of 43 molecules that react on heating, and 18 of 27 that leave whole, which misses. Another 5 of its slowest cases hadn't ended. No rate was checked for a precursor of Mo, Ru or Hf, on a native oxide, or for any precursor on a layer.", "In r²SCAN+rVV10, 39 bound states moved by 0.02 eV on average (1% of the binding), and by 0.2 eV at most. The tops of 34 fastest reactions moved by 0.11 eV (11% of the barrier): four were lower by 0.1 to 0.5 eV, and three were higher, the worst by 0.8 and 1.2 eV. Once a slower reaction's top fell by 0.5 eV, which made it the fastest. Both searches share their potentials and their rules for sites, so they can miss the same path.", "Outside the rates, energies are electronic ones, extrapolated to no smearing, with no zero-point, thermal or entropy terms and no spin–orbit coupling. They hold for this slab and coverage, and the slab's size wasn't varied for this case.", "The face is one ideal slab, without steps, defects or impurities other than any that its description names, and it carries one such molecule in each cell.", "These are calculated steps on ideal slabs, and no forecast of whether or where a film grows, even where the methods agree. A rule that we built on such steps called 22 of 50 published cases of selective deposition rightly (44%), where always saying “no selectivity” gets 25."], "doubts": ["A real native oxide is disordered, can have Cu(II) at its top, and has the metal beneath it. This slab has none of those, and no Cu that lacks a bond.", "Some of these results are doubtful; see the notes after them."], "binding": {"value": {"quantity": "adsorption energy, which is negative where it binds. With its sign turned it's the barrier to desorption, if none lies in the way of adsorption", "eV": {"r²SCAN+rVV10": -0.1, "HSE06-D3(BJ)": -0.12, "optB88-vdW": -0.12, "rev-vdW-DF2": -0.09}, "agreement": "The slab's 4 methods with dispersion agree on the sign, and span 0.03 eV, or 30% of r²SCAN+rVV10's value."}, "held_by": "no bond or hydrogen bond, going by distances", "shortest_distances_Å": {"its H to the face's Cu": 2.91}, "states": {"the surface alone": {"bonded_neighbours_Å": {"Cu91": "O74 1.83, O99 1.85, Cu83 2.79", "H118": "O102 0.97"}, "bader_charges_e": {"Cu91": 0.58, "H118": 0.56}, "gap_eV": {"r²SCAN+rVV10": 1.15, "HSE06-D3(BJ)": 2.4}, "band_edges_from_the_vacuum_eV": {"r²SCAN+rVV10": {"highest_filled": -3.8, "lowest_empty": -2.65}, "HSE06-D3(BJ)": {"highest_filled": -4.53, "lowest_empty": -2.13}}, "dipole_e_Å": 0.29}, "the free molecule": {"bonded_neighbours_Å": {"H158": "H159 0.74", "H159": "H158 0.74"}, "bader_charges_e": {"H158": 0.0, "H159": 0.0}, "homo_lumo_gap_eV": {"r²SCAN+rVV10": 10.91, "HSE06-D3(BJ)": 11.49}}, "the bound molecule": {"bonded_neighbours_Å": {"Cu91": "O74 1.84, O99 1.86, Cu83 2.77", "H118": "O102 0.97", "H158": "H159 0.75", "H159": "H158 0.75"}, "bader_charges_e": {"Cu91": 0.59, "H118": 0.57, "H158": -0.01, "H159": 0.01, "sum over the atoms from the gas": -0.01}, "gap_eV": {"r²SCAN+rVV10": 1.15, "HSE06-D3(BJ)": 2.4}, "dipole_e_Å": 0.31}}, "vibrations": {"method": "r²SCAN+rVV10, harmonic, with imaginary wavenumbers written as negative", "moving_atoms": "H2", "zero_point_energy_less_the_reactants_eV": 0.06, "wavenumbers_per_cm": [4332, 415, 201, 190, 150, 138]}, "positions_Å": "O74 2.99 8.99 12.94; Cu83 3.04 13.33 13.91; Cu91 3.05 10.55 13.89; O99 3.09 11.93 15.13; O102 -0.01 8.97 15.15; H118 0.82 8.97 15.65; H158 2.54 9.15 17.03; H159 2.53 9.79 16.65"}, "reactions": [{"sort": "transfer of its hydrogen to the fragment's NMe₂", "equation": "Mo(NtBu)₂(NMe₂)* + H₂ → MoH(NtBu)₂* + HNMe₂", "outcome": "All the structures that it had calculated, on any proposed path, were then linked to their near neighbours. The top that is given is the highest structure on the lowest such chain from the whole molecule to a product of this sort, perhaps at another site. That product lies at about +0.3 eV in r²SCAN+rVV10, but the products that are given are the first search's. Any doubts or notes on a saddle or a path are the first search's. The product has a lower form, which DFT relaxed from another start, and the way to it wasn't calculated.", "doubts": ["Its top is the highest structure on the lowest way through all that DFT's search calculated, and may be no true saddle."], "values": [{"quantity": "barrier, from the bound molecule to the approximate top", "eV": {"r²SCAN+rVV10": 0.81, "HSE06-D3(BJ)": 0.98, "optB88-vdW": 0.98, "rev-vdW-DF2": 0.91}, "agreement": "The slab's 4 methods with dispersion span 0.17 eV, or 21% of r²SCAN+rVV10's value."}, {"quantity": "energy of the approximate top, from the reactants apart", "eV": {"r²SCAN+rVV10": 0.71, "HSE06-D3(BJ)": 0.86, "optB88-vdW": 0.86, "rev-vdW-DF2": 0.83}, "agreement": "The slab's 4 methods with dispersion agree on the sign, and span 0.15 eV, or 21% of r²SCAN+rVV10's value."}, {"quantity": "reaction energy with all the products on the surface, from the reactants apart", "eV": {"r²SCAN+rVV10": -0.15, "HSE06-D3(BJ)": -0.14, "optB88-vdW": 0.03, "rev-vdW-DF2": 0.06}, "agreement": "The slab's 4 methods with dispersion disagree on the sign, and span 0.21 eV, or 140% of r²SCAN+rVV10's value."}, {"quantity": "reaction energy with the by-product in the gas, from the reactants apart", "eV": {"r²SCAN+rVV10": 0.86, "HSE06-D3(BJ)": 0.76, "optB88-vdW": 1.0, "rev-vdW-DF2": 0.88}, "agreement": "The slab's 4 methods with dispersion agree on the sign, and span 0.24 eV, or 28% of r²SCAN+rVV10's value."}, {"quantity": "the same, with the product in its settled form", "eV": {"r²SCAN+rVV10": 0.65, "HSE06-D3(BJ)": 0.6, "optB88-vdW": 0.82, "rev-vdW-DF2": 0.67}, "agreement": "The slab's 4 methods with dispersion agree on the sign, and span 0.22 eV, or 34% of r²SCAN+rVV10's value."}, {"quantity": "desorption energy of the by-product, which includes the surface's relaxation afterwards, with no barrier searched for", "eV": {"r²SCAN+rVV10": 1.01, "HSE06-D3(BJ)": 0.9, "optB88-vdW": 0.97, "rev-vdW-DF2": 0.82}, "agreement": "The slab's 4 methods with dispersion agree on the sign, and span 0.19 eV, or 19% of r²SCAN+rVV10's value."}], "notes": ["HSE06-D3(BJ)'s values are less sure, since the program warned of the saddle (dispersion reference change)."], "states": [{"state": "the approximate top", "lengths_Å": {"H159–N150": 1.3, "Mo120–H158": 3.39, "H158–H159": 1.03, "Mo120–N150": 2.06}, "bonded_neighbours_Å": {"Mo120": "N139 1.75, N125 1.79, N150 2.06, O104 1.90", "N150": "H159 1.30, C151 1.46, C149 1.47, Mo120 2.06", "H158": "Cu88 1.82", "H159": "N150 1.30"}, "bader_charges_e": {"Mo120": 2.25, "N150": -1.11, "H158": -0.38, "H159": 0.31}, "gap_eV": {"r²SCAN+rVV10": 1.16, "HSE06-D3(BJ)": 2.16}, "dipole_e_Å": 0.49}, {"state": "the path's end", "is": "a minimum", "energy_eV": -0.15, "lengths_Å": {"H159–N150": 1.01, "Mo120–H158": 1.72, "H158–H159": 2.08, "Mo120–N150": 2.32}, "bonded_neighbours_Å": {"Mo120": "H158 1.72, N139 1.76, N125 1.77, N150 2.32, O104 1.96", "N150": "H159 1.01, C151 1.47, C149 1.47, Mo120 2.32", "H158": "Mo120 1.72", "H159": "N150 1.01"}, "bader_charges_e": {"Mo120": 2.18, "N150": -1.07, "H158": -0.35, "H159": 0.38}, "gap_eV": {"r²SCAN+rVV10": 1.15, "HSE06-D3(BJ)": 2.39}, "dipole_e_Å": 0.35}, {"state": "the surface after the step", "is": "a minimum", "lengths_Å": {"Mo120–H158": 1.71}, "bonded_neighbours_Å": {"Mo120": "H158 1.71, N139 1.74, N125 1.78, O104 1.89", "H158": "Mo120 1.71"}, "bader_charges_e": {"Mo120": 2.12, "H158": -0.33}, "gap_eV": {"r²SCAN+rVV10": 1.15, "HSE06-D3(BJ)": 2.39}, "band_edges_from_the_vacuum_eV": {"r²SCAN+rVV10": {"highest_filled": -4.01, "lowest_empty": -2.85}, "HSE06-D3(BJ)": {"highest_filled": -4.72, "lowest_empty": -2.32}}, "dipole_e_Å": 0.13}, {"state": "the settled product", "bonded_neighbours_Å": {"Mo120": "N139 1.73, N125 1.76, H158 1.74, O104 1.93, Cu89 3.13", "H158": "Mo120 1.74"}, "bader_charges_e": {"Mo120": 2.11, "H158": -0.41}, "gap_eV": {"r²SCAN+rVV10": 1.16, "HSE06-D3(BJ)": 2.41}, "dipole_e_Å": 0.19}], "vibrations_at_its_top": {"method": "r²SCAN+rVV10, harmonic, with imaginary wavenumbers written as negative", "moving_atoms": "H5CuN", "zero_point_energy_less_the_reactants_eV": 0.09, "wavenumbers_per_cm": [3457, 2952, 2943, 1465, 1425, 1390, 1255, 1209, 1092, 1071, 910, 875, 844, 782, 719, 544, 504, 298, 114, 86, -777]}, "positions_Å": {"the approximate top": "Cu88 -0.07 4.51 14.04; O104 0.16 2.85 14.84; Mo120 0.47 2.17 16.58; N125 -0.44 0.71 17.08; N139 2.02 2.31 17.36; C149 -2.02 3.55 17.34; N150 -0.57 3.77 17.36; C151 -0.14 4.44 18.60; H152 -2.31 3.11 16.38; H153 -2.55 4.51 17.45; H154 -2.32 2.87 18.14; H155 0.91 4.69 18.53; H156 -0.30 3.79 19.46; H157 -0.72 5.36 18.73; H158 -0.34 5.33 15.65; H159 -0.41 4.66 16.43", "the surface after the step": "O104 0.15 3.02 15.00; Mo120 -0.15 3.70 16.75; N125 0.53 5.30 17.10; N139 -1.68 3.45 17.53; H158 0.78 2.80 17.86"}}, {"sort": "transfer of its hydrogen to the fragment's NtBu", "equation": "Mo(NtBu)₂(NMe₂)* + H₂ → MoH(NtBu)(NHtBu)(NMe₂)*", "outcome": "DFT joined no sound path from the reactants to the product. A further search near the proposed top found a saddle.", "doubts": ["Some of these results are doubtful; see the notes after them."], "values": [{"quantity": "barrier, from the bound molecule to the highest saddle", "eV": {"r²SCAN+rVV10": 0.75, "HSE06-D3(BJ)": 1.01, "optB88-vdW": 0.92, "rev-vdW-DF2": 0.83}, "agreement": "The slab's 4 methods with dispersion span 0.26 eV, or 35% of r²SCAN+rVV10's value."}, {"quantity": "energy of the highest saddle, from the reactants apart", "eV": {"r²SCAN+rVV10": 0.65, "HSE06-D3(BJ)": 0.89, "optB88-vdW": 0.8, "rev-vdW-DF2": 0.75}, "agreement": "The slab's 4 methods with dispersion agree on the sign, and span 0.24 eV, or 37% of r²SCAN+rVV10's value."}, {"quantity": "reaction energy with all the products on the surface, from the reactants apart", "eV": {"r²SCAN+rVV10": 0.17, "HSE06-D3(BJ)": 0.32, "optB88-vdW": 0.34, "rev-vdW-DF2": 0.31}, "agreement": "The slab's 4 methods with dispersion agree on the sign, and span 0.17 eV, or 100% of r²SCAN+rVV10's value."}], "states": [{"state": "the saddle", "lengths_Å": {"H159–N139": 1.28, "Mo120–H158": 3.25, "H158–H159": 1.01}, "imaginary_wavenumber_per_cm": 670, "bonded_neighbours_Å": {"Mo120": "N125 1.74, N139 1.83, N150 1.98, O104 1.89", "N139": "H159 1.28, C136 1.46, Mo120 1.83", "H158": "Cu88 1.77", "H159": "N139 1.28"}, "bader_charges_e": {"Mo120": 2.27, "N139": -1.14, "H158": -0.34, "H159": 0.3}, "gap_eV": {"r²SCAN+rVV10": 1.16, "HSE06-D3(BJ)": 2.39}, "dipole_e_Å": 0.35}, {"state": "the surface after the step", "is": "a minimum", "energy_eV": 0.17, "lengths_Å": {"H159–N139": 1.02, "Mo120–H158": 2.14, "H158–H159": 2.09}, "bonded_neighbours_Å": {"Mo120": "N125 1.73, N150 1.96, N139 2.00, O104 1.81, H158 2.14", "N139": "H159 1.02, C136 1.48, Mo120 2.00", "H158": "Cu88 1.52, Mo120 2.14", "H159": "N139 1.02"}, "bader_charges_e": {"Mo120": 2.36, "N139": -1.19, "H158": -0.42, "H159": 0.37, "sum over the atoms from the gas": -0.05}, "gap_eV": {"r²SCAN+rVV10": 1.13, "HSE06-D3(BJ)": 2.24}, "band_edges_from_the_vacuum_eV": {"r²SCAN+rVV10": {"highest_filled": -3.48, "lowest_empty": -2.35}, "HSE06-D3(BJ)": {"highest_filled": -4.2, "lowest_empty": -1.95}}, "dipole_e_Å": 0.54, "other_bonds_since_the_reactants": "Cu88–H158 formed, and Cu88–O104 parted"}], "notes_on_the_results": {"doubts": ["Its saddle is that of one stage of the reaction, and wasn't joined to the reactants and the product, so a higher one may lie on the way."]}}], "rates": {"about": "Rates are by transition-state theory, from each named method's energies on r²SCAN+rVV10's structures, with a value for each temperature. The spread is the range of the methods' logarithms. rev-vdW-DF2 and optB88-vdW are close kin, so their agreement shows little. Gases are ideal, with their translation, rigid rotation, symmetry number and spin. Calculated vibrations are r²SCAN+rVV10's harmonic ones, of the whole molecule and of the surface's light atoms that it engages. A small imaginary one counts as real, and any under 50 cm⁻¹ is raised to that. Estimated vibrations come from a rule of ours, which turns a gas's rigid motions into soft vibrations and is fitted to calculated ones, so their prefactors are only typical ones. On 919 calculated states, most of them outside that fit, it misses the free energy's thermal part by 12% on average (about 13-fold in a rate at 280 °C), and by far more with bulky ligands, so it's shifted to match a like calculated state where there is one. Where H₂ meets a precursor's fragment, the estimate for a top or an added product is instead the median of the like calculated ones, which misses those by 7% on average. Every site is taken to cover 0.2 nm², to match the calculated one, to ignore its neighbours and to trap each molecule that strikes it while it's empty. Desorption follows from that by detailed balance. “At once” marks a constant over kT/h, about 10¹³ s⁻¹, where this theory fails and no spread is given. A reaction's rate is how fast an unreacted site is converted for good, if that were its only reaction. A product can fall back until its by-product leaves, or until a further step uses it up, which is assumed to take a second. Only the time that a site spends unreacted is counted, so a rate can exceed that step's. The rate includes the wait for a molecule, so it can't exceed the collisions, and methods that all reach that limit may still differ on the barrier. Tunnelling, other conformers and a weakly bound molecule's free gliding are left out, so the spread isn't the whole error. These are single steps on an ideal face, and not rates of growth.", "celsius": [150, 250, 350, 450], "gas_pressure_Pa": 10, "log10_collisions_with_a_site_per_second": [5.3, 5.2, 5.2, 5.1], "the_whole_molecule": {"vibrations": "calculated", "entropy_of_adsorption_J_per_mol_K_at_250_C_and_1_bar": -80, "desorption": {"log10_rate_constant_per_second": {"r²SCAN+rVV10": ["at once", "at once", 13.1, 13.1], "rev-vdW-DF2": ["at once", "at once", "at once", 13.2], "optB88-vdW": [12.8, 12.9, 12.9, 12.9], "HSE06-D3(BJ)": [12.8, 12.9, 12.9, 12.9], "spread": [null, null, null, 0.3]}}, "log10_share_of_sites_taken_if_it_did_not_react": {"r²SCAN+rVV10": [-7.8, -7.9, -7.9, -7.9], "rev-vdW-DF2": [-7.9, -8.0, -8.0, -8.0], "optB88-vdW": [-7.6, -7.7, -7.8, -7.8], "HSE06-D3(BJ)": [-7.5, -7.7, -7.7, -7.8], "spread": [0.4, 0.3, 0.3, 0.2]}}, "reactions": [{"equation": "Mo(NtBu)₂(NMe₂)* + H₂ → MoH(NtBu)₂* + HNMe₂", "note": "An approximate top stands in for its transition state, so its rate is rough.", "vibrations": "calculated", "over_its_transition_state_from_the_bound_molecule": {"log10_prefactor_per_second_at_250_C": 10.5, "arrhenius_activation_energy_eV_at_250_C": {"r²SCAN+rVV10": 0.75, "rev-vdW-DF2": 0.86, "optB88-vdW": 0.92, "HSE06-D3(BJ)": 0.93}, "log10_rate_constant_per_second": {"r²SCAN+rVV10": [1.5, 3.3, 4.4, 5.2], "rev-vdW-DF2": [0.3, 2.2, 4.5], "optB88-vdW": [-0.5, 1.6, 3.0, 4.0], "HSE06-D3(BJ)": [-0.6, 1.5, 3.0, 4.0]}}, "log10_reverse_rate_constant_per_second": {"r²SCAN+rVV10": [5.2, 6.8, 8.6], "rev-vdW-DF2": [6.2, 7.6, 8.5, 9.2], "optB88-vdW": [5.6, 7.0, 8.0, 8.8], "HSE06-D3(BJ)": [3.4, 5.3, 6.6, 7.5]}, "desorption_of_its_by_product": {"log10_prefactor_per_second_at_250_C": 17.6, "arrhenius_activation_energy_eV_at_250_C": {"r²SCAN+rVV10": 0.87, "rev-vdW-DF2": 0.68, "optB88-vdW": 0.83, "HSE06-D3(BJ)": 0.77}, "log10_rate_constant_per_second": {"r²SCAN+rVV10": [7.2, 9.2, 10.5], "rev-vdW-DF2": [9.4, 11.0, 12.1, 12.8], "optB88-vdW": [7.7, 9.6, 10.9, 11.8], "HSE06-D3(BJ)": [8.4, 10.2, 11.4, 12.2]}}, "log10_chance_that_a_colliding_molecule_reacts_before_it_leaves": {"rev-vdW-DF2": [-13.0, -11.0, -9.7], "optB88-vdW": [-13.3, -11.3, -9.9, -8.9], "HSE06-D3(BJ)": [-13.4, -11.3, -9.9, -8.9]}, "log10_rate_per_site_per_second_if_it_were_the_only_reaction": {"rev-vdW-DF2": [-7.7, -5.8, -4.5], "optB88-vdW": [-8.1, -6.1, -4.7, -3.8], "HSE06-D3(BJ)": [-8.1, -6.1, -4.8, -3.8]}}, {"equation": "Mo(NtBu)₂(NMe₂)* + H₂ → MoH(NtBu)(NHtBu)(NMe₂)*", "note": "By r²SCAN+rVV10 at 150 °C its product mostly falls back, so its rate rests on the assumed further step, and would be higher if that is quicker.", "vibrations": "calculated and estimated", "over_its_transition_state_from_the_bound_molecule": {"log10_prefactor_per_second_at_250_C": 10.6, "log10_rate_constant_per_second": {"r²SCAN+rVV10": [2.6, 4.1, 5.1, 5.9], "rev-vdW-DF2": [1.5, 3.3, 4.4, 5.3], "optB88-vdW": [0.5, 2.4, 3.7], "HSE06-D3(BJ)": [-0.6, 1.6, 3.0, 4.0]}}, "log10_rate_per_site_per_second_if_it_were_the_only_reaction": {"r²SCAN+rVV10": [-14.4, -13.6, -13.2, -12.8], "rev-vdW-DF2": [-16.0, -15.0, -14.3, -13.8], "optB88-vdW": [-16.3, -15.2, -14.5, -13.9], "HSE06-D3(BJ)": [-16.1, -15.1, -14.4, -13.8], "spread": [1.9, 1.6, 1.3, 1.1]}}]}, "notes_on_the_results": {"doubts": ["The fragment is taken as given. By r²SCAN+rVV10 at 250 °C and 10 Pa it forms at 10^3.5 s⁻¹ for each site.", "D3's coefficients for Mo switch near these structures, by a step of about 0.13 eV for each such atom, so HSE06-D3(BJ)'s values are less sure."]}, "run_times": ["r²SCAN+rVV10 relaxation, with the learned potential PET-MAD choosing the steps, 11 runs (149 to 159 atoms): 79 to 629 s each on 16 vCPUs (AMD EPYC, Intel Xeon).", "r²SCAN+rVV10 single point, with a search for lower electronic states, 16 runs (149 to 159 atoms): 278 to 1,072 s each on 16 vCPUs (AMD EPYC, Intel Xeon).", "r²SCAN+rVV10 relaxation of a molecule in the DFT code, with the learned potential PET-MAD choosing the steps, 2 runs (2 to 10 atoms): 13 to 49 s each on 8 vCPUs (AMD EPYC, Intel Xeon).", "r²SCAN+rVV10 single point of a molecule in the DFT code, with a search for lower electronic states, 2 runs (2 to 10 atoms): 18 to 21 s each on 8 vCPUs (AMD EPYC).", "search for the step's paths with the learned potential PET-MAD and D3(BJ), 2 runs (159 atoms): 4,535 to 8,240 s each on 16 vCPUs (AMD EPYC).", "first guesses at the step's saddles with the learned potential PET-MAD and D3(BJ), 2 runs (159 atoms): 431 to 650 s each on 16 vCPUs (AMD EPYC).", "searches for saddles and their ends with a learned potential, and not DFT, 6 runs (159 atoms): 5 to 193 s each on one shared H100.", "turning groups about their bonds, with no energies, 2 runs: 3 s each on 4 vCPUs (AMD EPYC).", "checks of the proposed structures with the learned potential PET-MAD and D3(BJ), 2 runs (159 atoms): 417 to 654 s each on 8 vCPUs (AMD EPYC, Intel Xeon).", "r²SCAN+rVV10 search for saddles and their ends in the DFT code, with the learned potential PET-MAD choosing the steps, 2 runs (159 atoms): 6,546 to 7,572 s each on 32 vCPUs (AMD EPYC).", "anneals by molecular dynamics, and relaxations with a learned potential, and not DFT, 2 runs (149 to 159 atoms): 43 to 45 s each on one shared H100.", "rev-vdW-DF2 single point of a molecule in the DFT code, with a search for lower electronic states, 2 runs (2 to 10 atoms): 10 to 42 s each on 8 vCPUs (AMD EPYC, Intel Xeon).", "optB88-vdW single point of a molecule in the DFT code, with a search for lower electronic states, 2 runs (2 to 10 atoms): 10 to 42 s each on 8 vCPUs (AMD EPYC, Intel Xeon).", "HSE06-D3(BJ) single point of a molecule in the DFT code, with a search for lower electronic states, 2 runs (2 to 10 atoms): 9 to 48 s each on 8 vCPUs (AMD EPYC, Intel Xeon).", "rev-vdW-DF2 single point, with a search for lower electronic states, 6 runs (149 to 159 atoms): 106 to 358 s each on 16 vCPUs (AMD EPYC, Intel Xeon).", "optB88-vdW single point, with a search for lower electronic states, 6 runs (149 to 159 atoms): 96 to 309 s each on 16 vCPUs (AMD EPYC, Intel Xeon).", "HSE06-D3(BJ) single point, with a search for lower electronic states, 6 runs (149 to 159 atoms): 796 to 2,012 s each on 16 vCPUs (AMD EPYC, Intel Xeon).", "rev-vdW-DF2 single points on 4 structures in the DFT code, with a search for lower electronic states (159 atoms): 1,240 s on 16 vCPUs (Intel Xeon).", "optB88-vdW single points on 4 structures in the DFT code, with a search for lower electronic states (159 atoms): 821 s on 16 vCPUs (Intel Xeon).", "HSE06-D3(BJ) single points on 4 structures in the DFT code, with a search for lower electronic states (159 atoms): 10,272 s on 16 vCPUs (Intel Xeon).", "search for the lowest product with the learned potential PET-MAD and D3(BJ) (159 atoms): 1,063 s on 16 vCPUs (AMD EPYC).", "r²SCAN+rVV10 search near a path's top in the DFT code, with the learned potential PET-MAD choosing the steps (159 atoms): 1,901 s on 16 vCPUs (Intel Xeon).", "r²SCAN+rVV10 force constants by finite differences in the DFT code, 9 runs (149 to 159 atoms): 324 to 3,431 s each on 16 vCPUs (AMD EPYC, Intel Xeon).", "r²SCAN+rVV10 force constants by finite differences in the DFT code, 2 runs (2 to 10 atoms): 25 to 1,013 s each on 8 vCPUs (AMD EPYC, Intel Xeon)."]}